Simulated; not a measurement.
{"formula": "Y4ZrCo5", "space_group": "P4/mmm", "property": "plasma frequency and Fermi velocity", "method": {"name": "r²SCAN", "program": "The DFT code and BoltzTraP2 26.3.1", "known_error": "In our tests on 28 metals, its plasma frequencies missed the measured ones by 13% in the median and were mostly too high, most of all in the magnets Fe and FeSn, at 1.7 and 2.6 times the measured."}, "notes": ["BoltzTraP2 interpolated the bands from 2700 irreducible k-points. The sums over the Fermi surface are at 300 K, without spin–orbit coupling. The plasma frequency is Drude's, unscreened. All electrons are taken to have one mean free path λ, which isn't calculated. Correlations that make electrons heavier are left out.", "These are the figures of the magnetic order that is given, and can change much with that order.", "The remaining notes are on the crystal's structure and ground state.", "r²SCAN puts the magnetic metals Cr, Fe and Co too low in energy beside many of their compounds, so one that has been made can seem unstable, most of all where that element is among its competing phases.", "r²SCAN can give a metal moments that are too large, or that the real one lacks, and can choose the wrong order."], "structure": {"cell": {"a": 3.338, "c": 16.842}, "sites": [["Y", "2g", 0, 0, 0.1974], ["Y", "2g", 0, 0, 0.399], ["Zr", "1a", 0, 0, 0], ["Co", "1d", 0.5, 0.5, 0.5], ["Co", "2h", 0.5, 0.5, 0.0846], ["Co", "2h", 0.5, 0.5, 0.2965]], "relaxed_in": "r²SCAN", "starting_structure": "a guess, made by putting other elements into a known structure and scaling its cell"}, "values": {"plasma_frequency_eV": 2.77, "rms_fermi_velocity_1e5_m_per_s": 3.59, "resistivity_times_mean_free_path_1e-16_ohm_m2": 24.8, "lowest_plasma_frequency_eV": 1.91, "highest_plasma_frequency_eV": 3.12, "resistivity_times_mean_free_path_along_best_axis_1e-16_ohm_m2": 19.6, "resistivity_times_mean_free_path_along_worst_axis_1e-16_ohm_m2": 52.9}, "ground_state": {"method": "r²SCAN", "program": "dft", "energy_above_hull_meV_per_atom": 17, "magnetic_order": "antiferromagnetic"}, "notes_on_the_results": {"notes": ["The plasma frequency is 3.12 eV in the ab plane and 1.91 along c, with a root mean square of 2.77. On their own k-mesh, these sums have 0.43 states per eV and atom at the Fermi level.", "The resistivity times λ is 19.6 × 10⁻¹⁶ Ω m² in the ab plane and 52.9 along c, with a harmonic mean of 24.8."]}, "run_times": {"this_property": ["r²SCAN single point with band energies, 23 runs (20 atoms, 242 k-points, spin-polarised): from 44 s (bands at 36 k-points) to 2.8 min (bands at 320 k-points) on 16 vCPUs (AMD EPYC), summing to 46 min.", "BoltzTraP2, band interpolation and Boltzmann transport, 6 runs (20 atoms, 26 bands): from 4 s (36 irreducible k-points) to 73 s (2,700 irreducible k-points) on 4 vCPUs (AMD EPYC), summing to 1.8 min.", "Together these used 12 vCPU-hours."]}}